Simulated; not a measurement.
{"material": "amorphous SiO₂/largely crystalline HfO₂ with an oxide layer of 50% Na and 50% Nb", "family": "dipole layers between amorphous silica and largely crystalline hafnia", "design": {"dopant": "Na", "codopant": "Nb", "share": 50}, "added_cations_1e14_per_cm2": {"Na": 3.63, "Nb": 3.63}, "method": "Learned potentials made this structure. NEP89 quenched the two films, and PET-MAD relaxed them, and then, with every mass set to 25 u, melted the middle of the stack at 5000 K, held it at 3200 K for 4.5 ps, cooled it to 1400 K in 9 ps and then to 100 K, and relaxed it. r²SCAN at 500 eV (PAW, Γ point, dipole correction) then relaxed it for up to 12 steps, towards 0.12 eV/Å. Atoms tagged 0 stayed where the potentials put them, and those tagged 2 moved as one body. The undoped stacks' and crystalline oxides' values were calculated beforehand in the DFT code, with the same PAW files. A threshold shift is the vacuum step of a blank, which is the same stack with a layer of HfO₂, less this stack's.", "check_against_measurements": "This method missed its check: for six elements, differences between mean shifts were 0.32 V off, where 0.25 was allowed and predicting no change gives 0.44. That supports a large change's direction, and not its size. The other quantities are unchecked. No measured shift was compared for Na. No measured shift was compared for Nb.", "limits": "There is no silicon channel, gate metal or fixed charge, and the layer was put at the interface by hand. The potentials have no explicit long-range electrostatics. PET-MAD's energies favour large dipoles more than r²SCAN's do, so it probably exaggerates differences between layers. The slab's free faces can set its gap. The melt's height is fixed by an assumed volume for each oxide, which the added thickness mostly repeats.", "note": "This is one small glass. Its step scatters from glass to glass by 0.6 to 1.2 V, depending on the layer, so only the mean of many is a prediction. A state's shares are as the DFT code divides it among the atoms, and another division would give other shares.", "zero_of_the_shifts": "The blank only adds HfO₂ to HfO₂, which should shift nothing, yet its vacuum step lies 0.26 ± 0.05 V from that of the stack with no layer, for an unknown cause. So the zero of these shifts is unsure by about that much, and those from the blank were mostly more negative than the measured ones.", "threshold_shift_of_all_cells_V": {"mean": -1.181, "standard_error": 0.086, "cells": 126, "mean_from_the_stack_with_no_layer": -0.92}, "r2SCAN": {"vacuum_step_hafnia_less_silica_eV": -0.034, "slab_gap_eV": 2.42, "highest_filled_state_shares": {"Si": 0.0, "O": 0.95, "Hf": 0.04, "Na": 0.0, "Nb": 0.0}, "lowest_empty_state_shares": {"Si": 0.02, "O": 0.31, "Hf": 0.02, "Na": 0.01, "Nb": 0.65}, "threshold_shift_V": -2.049, "largest_force_left_eV_per_angstrom": 0.116, "dopants": {"Na": {"effective_coordination_number": 4.5, "oxygen_bond_angstrom": 2.417, "share_of_its_oxygens_on_Si": 0.59, "share_of_its_oxygens_on_Hf": 0.41}, "Nb": {"effective_coordination_number": 4.61, "oxygen_bond_angstrom": 1.912, "share_of_its_oxygens_on_Si": 0.47, "share_of_its_oxygens_on_Hf": 0.42}}, "Si_O_Si_bridges": 42, "oxygens_on_one_Si": 12, "O_O_bonds": 0}, "structure_from_the_learned_potentials": {"cell_angstrom": [10.5, 10.5, 29.0], "elements": "Si Si Si O O Si O Si O O O O O Si O Si O Si O O O Si O O Si O O O O O Si Si Si O Si Si O Si O O O O Si O Si O O O O O Si Si O O O Si Si O O O Si O O Si O O O O O O O O Hf O O O Hf O O O O O O O O O O O Hf Hf O O O O Hf O Hf Hf Hf Hf Hf O O O O Hf O Hf O Hf Hf O O O O Hf O O Hf O Hf Hf Hf O O Hf Hf O Hf Hf O O O O Hf O O O O O O O O O Na O O Nb O O O O O O Na Nb O Nb Na O Nb O O Na", "tags": "10000010011110101010001000001111110011000001101000111111111011110110100012221221221222211111122111212121121212221121112221122111221221211122122111111111111111111111", "positions_angstrom": [[4.504, 6.028, 12.04], [4.351, 6.326, 8.976], [2.448, 8.462, 8.127], [2.838, 4.144, 6.287], [7.627, 9.33, 5.43], [5.653, 1.527, 7.877], [5.036, 0.902, 9.23], [7.677, 0.293, 6.124], [6.146, 0.677, 6.557], [3.203, 5.945, 18.357], [7.71, 4.343, 13.742], [3.99, 6.315, 10.528], [0.777, 2.577, 14.698], [7.079, 5.138, 6.23], [9.958, 0.321, 14.787], [1.261, 4.443, 6.537], [2.023, 4.287, 10.66], [0.442, 7.311, 6.478], [4.779, 9.405, 10.934], [1.574, 8.473, 6.744], [0.241, 3.421, 5.736], [9.214, 2.897, 6.052], [9.098, 6.683, 12.434], [8.537, 1.519, 5.393], [8.112, 7.9, 6.06], [5.745, 7.101, 8.818], [7.882, 7.853, 7.68], [10.353, 6.924, 7.929], [10.054, 3.567, 10.337], [1.268, 0.623, 12.89], [0.134, 7.452, 9.451], [0.082, 1.364, 13.788], [6.72, 3.804, 12.552], [0.334, 6.056, 10.203], [7.291, 6.694, 8.67], [4.309, 4.074, 6.966], [5.028, 7.432, 12.69], [8.454, 7.458, 11.203], [3.362, 9.729, 8.475], [4.557, 2.524, 7.278], [8.149, 4.062, 5.668], [8.451, 0.153, 7.542], [8.473, 1.536, 8.41], [9.546, 8.288, 10.312], [3.976, 10.374, 9.887], [7.405, 5.312, 7.821], [1.445, 8.39, 9.4], [3.285, 7.091, 8.042], [7.002, 2.208, 8.48], [9.685, 7.836, 5.625], [5.748, 8.801, 12.13], [9.102, 2.508, 11.112], [7.901, 6.386, 10.106], [3.242, 5.373, 12.782], [9.642, 1.993, 12.548], [1.369, 6.501, 16.477], [2.625, 1.25, 12.332], [8.928, 1.336, 9.964], [7.254, 1.677, 14.854], [4.376, 4.826, 8.4], [1.98, 4.385, 12.358], [5.766, 4.997, 11.943], [2.609, 2.856, 12.518], [0.689, 4.548, 9.766], [0.984, 4.418, 8.157], [2.94, 0.814, 10.748], [7.22, 8.446, 11.558], [9.368, 2.627, 7.65], [7.828, 4.354, 19.3], [7.318, 6.586, 5.495], [1.026, 5.926, 5.899], [5.529, 4.662, 6.04], [1.474, 9.767, 19.48], [3.813, 6.304, 21.784], [6.3, 1.057, 23.543], [3.813, 9.803, 21.786], [6.527, 2.755, 19.489], [6.342, 6.304, 21.587], [1.095, 6.3, 21.608], [5.328, 4.558, 19.737], [6.299, 4.555, 23.541], [3.501, 1.05, 23.604], [8.14, 9.786, 17.84], [8.74, 8.052, 23.607], [1.055, 4.55, 23.564], [6.3, 8.06, 23.537], [9.069, 2.797, 21.792], [1.071, 4.891, 16.839], [6.592, 9.795, 19.407], [3.926, 7.924, 18.214], [5.231, 7.982, 19.892], [10.489, 4.659, 19.681], [5.563, 6.445, 17.734], [6.342, 9.811, 21.583], [2.352, 6.301, 23.187], [5.279, 9.708, 17.923], [1.621, 6.127, 19.616], [9.423, 4.508, 17.954], [10.187, 1.048, 22.087], [9.368, 0.994, 18.235], [7.593, 9.802, 23.171], [2.429, 4.465, 20.267], [1.096, 9.802, 21.606], [2.938, 3.137, 18.115], [2.544, 1.039, 19.545], [2.351, 2.799, 23.187], [7.739, 8.056, 19.698], [10.184, 4.548, 22.089], [8.446, 6.339, 17.948], [7.593, 6.301, 23.174], [2.352, 9.801, 23.188], [9.069, 9.8, 21.79], [10.44, 8.165, 20.014], [2.828, 9.645, 17.913], [6.344, 2.8, 21.584], [1.533, 2.842, 19.568], [2.463, 1.314, 16.493], [5.39, 2.588, 17.87], [7.592, 2.798, 23.173], [3.5, 8.051, 23.603], [4.931, 4.553, 22.068], [4.453, 4.481, 17.624], [6.731, 6.252, 19.38], [1.097, 2.795, 21.605], [3.815, 2.802, 21.788], [9.312, 8.152, 18.387], [3.969, 0.919, 17.958], [2.721, 7.361, 16.344], [4.93, 8.055, 22.065], [4.932, 1.053, 22.067], [5.228, 0.995, 19.898], [1.056, 8.052, 23.564], [8.739, 4.548, 23.605], [8.33, 7.101, 14.872], [10.185, 8.051, 22.089], [7.792, 1.131, 19.508], [10.464, 1.069, 19.933], [0.12, 9.864, 17.94], [1.056, 1.053, 23.564], [8.742, 1.048, 23.606], [0.272, 2.658, 17.828], [9.07, 6.3, 21.795], [3.499, 4.552, 23.602], [2.533, 7.998, 19.751], [6.287, 6.601, 15.603], [3.384, 4.023, 15.834], [6.086, 9.786, 13.399], [5.475, 1.008, 14.149], [0.55, 7.026, 17.822], [0.62, 4.821, 13.043], [4.856, 0.837, 15.782], [6.136, 4.344, 16.114], [7.642, 3.203, 11.361], [8.281, 2.722, 17.321], [4.063, 3.171, 10.295], [9.487, 5.92, 14.203], [5.666, 2.694, 13.091], [1.861, 3.042, 16.234], [1.464, 9.803, 15.932], [0.448, 6.722, 15.118], [7.565, 3.367, 15.613], [9.128, 4.585, 15.758], [3.851, 0.687, 13.187], [8.219, 9.551, 14.859]]}, "structure_after_r2SCAN": {"cell_angstrom": [10.5, 10.5, 29.0], "elements": "Si Si Si O O Si O Si O O O O O Si O Si O Si O O O Si O O Si O O O O O Si Si Si O Si Si O Si O O O O Si O Si O O O O O Si Si O O O Si Si O O O Si O O Si O O O O O O O O Hf O O O Hf O O O O O O O O O O O Hf Hf O O O O Hf O Hf Hf Hf Hf Hf O O O O Hf O Hf O Hf Hf O O O O Hf O O Hf O Hf Hf Hf O O Hf Hf O Hf Hf O O O O Hf O O O O O O O O O Na O O Nb O O O O O O Na Nb O Nb Na O Nb O O Na", "tags": "10000010011110101010001000001111110011000001101000111111111011110110100012221221221222211111122111212121121212221121112221122111221221211122122111111111111111111111", "positions_angstrom": [[4.496, 5.934, 11.909], [4.351, 6.326, 8.976], [2.448, 8.462, 8.127], [2.838, 4.144, 6.287], [7.627, 9.33, 5.43], [5.653, 1.527, 7.877], [5.037, 0.889, 9.232], [7.677, 0.293, 6.124], [6.146, 0.677, 6.557], [3.421, 5.732, 17.896], [7.448, 4.312, 13.469], [3.88, 6.408, 10.493], [0.876, 2.512, 14.452], [7.079, 5.138, 6.23], [9.848, 0.444, 14.876], [1.261, 4.443, 6.537], [2.118, 4.264, 10.582], [0.442, 7.311, 6.478], [4.755, 9.316, 10.861], [1.574, 8.473, 6.744], [0.241, 3.421, 5.736], [9.214, 2.897, 6.052], [9.12, 6.708, 12.381], [8.537, 1.519, 5.393], [8.112, 7.9, 6.06], [5.745, 7.101, 8.818], [7.882, 7.853, 7.68], [10.353, 6.924, 7.929], [10.164, 3.494, 10.337], [1.133, 0.475, 12.797], [0.165, 7.426, 9.451], [0.032, 1.317, 13.736], [6.618, 3.687, 12.237], [0.371, 6.03, 10.198], [7.291, 6.694, 8.67], [4.309, 4.074, 6.966], [5.136, 7.274, 12.592], [8.485, 7.447, 11.14], [3.362, 9.729, 8.475], [4.557, 2.524, 7.278], [8.149, 4.062, 5.668], [8.451, 0.153, 7.542], [8.473, 1.536, 8.41], [9.576, 8.285, 10.274], [3.974, 10.341, 9.867], [7.405, 5.312, 7.821], [1.463, 8.376, 9.403], [3.285, 7.091, 8.042], [7.002, 2.208, 8.48], [9.685, 7.836, 5.625], [5.754, 8.676, 11.998], [9.134, 2.472, 11.052], [7.959, 6.345, 10.065], [3.311, 5.234, 12.728], [9.572, 1.958, 12.519], [1.72, 6.36, 16.058], [2.512, 1.114, 12.272], [8.987, 1.282, 9.924], [7.227, 1.653, 14.372], [4.376, 4.826, 8.4], [2.035, 4.293, 12.266], [5.666, 4.858, 11.556], [2.541, 2.727, 12.399], [0.744, 4.524, 9.761], [0.984, 4.418, 8.157], [2.884, 0.718, 10.698], [7.217, 8.417, 11.382], [9.368, 2.627, 7.65], [8.066, 4.085, 18.853], [7.318, 6.586, 5.495], [1.026, 5.926, 5.899], [5.529, 4.662, 6.04], [1.693, 9.536, 19.018], [4.036, 6.057, 21.313], [6.524, 0.811, 23.072], [4.036, 9.556, 21.315], [6.768, 2.491, 19.041], [6.566, 6.057, 21.116], [1.319, 6.053, 21.137], [5.572, 4.329, 19.27], [6.523, 4.308, 23.07], [3.724, 0.803, 23.133], [8.381, 9.536, 17.323], [8.963, 7.805, 23.136], [1.278, 4.304, 23.093], [6.523, 7.814, 23.066], [9.293, 2.55, 21.321], [1.37, 4.756, 16.231], [6.868, 9.567, 18.937], [4.188, 7.706, 17.795], [5.503, 7.744, 19.452], [10.731, 4.434, 19.223], [5.817, 6.269, 17.321], [6.565, 9.564, 21.112], [2.575, 6.054, 22.716], [5.541, 9.461, 17.478], [1.867, 5.919, 19.178], [9.632, 4.263, 17.548], [10.411, 0.802, 21.616], [9.644, 0.75, 17.63], [7.816, 9.555, 22.7], [2.654, 4.238, 19.821], [1.32, 9.555, 21.135], [3.159, 2.948, 17.698], [2.766, 0.818, 19.11], [2.575, 2.553, 22.716], [8.004, 7.846, 19.215], [10.408, 4.302, 21.618], [8.723, 6.084, 17.563], [7.816, 6.055, 22.703], [2.575, 9.554, 22.717], [9.292, 9.553, 21.319], [10.673, 7.935, 19.533], [3.084, 9.42, 17.491], [6.568, 2.553, 21.113], [1.747, 2.617, 19.126], [2.648, 1.088, 16.083], [5.605, 2.348, 17.454], [7.816, 2.551, 22.702], [3.723, 7.804, 23.132], [5.154, 4.307, 21.597], [4.704, 4.275, 17.26], [6.988, 6.048, 18.942], [1.32, 2.548, 21.134], [4.039, 2.556, 21.317], [9.568, 7.916, 17.884], [4.207, 0.682, 17.57], [3.09, 7.191, 15.903], [5.153, 7.808, 21.594], [5.156, 0.806, 21.596], [5.474, 0.742, 19.44], [1.279, 7.806, 23.093], [8.962, 4.301, 23.134], [8.646, 7.152, 14.902], [10.409, 7.804, 21.618], [8.042, 0.906, 18.921], [10.678, 0.808, 19.406], [0.387, 9.606, 17.428], [1.28, 0.806, 23.093], [8.966, 0.801, 23.135], [0.522, 2.499, 17.378], [9.293, 6.054, 21.324], [3.722, 4.306, 23.131], [2.788, 7.778, 19.323], [6.498, 6.396, 15.139], [3.721, 3.729, 15.406], [6.076, 9.661, 13.243], [5.472, 0.896, 13.843], [0.867, 6.819, 17.396], [0.676, 4.801, 12.894], [5.05, 0.633, 15.516], [6.379, 4.214, 15.895], [7.685, 3.189, 11.13], [8.545, 2.53, 16.802], [4.172, 2.992, 10.494], [9.765, 5.998, 14.082], [5.562, 2.486, 12.547], [2.151, 2.856, 15.875], [1.822, 9.496, 15.514], [0.794, 6.858, 14.755], [7.719, 3.257, 15.203], [9.293, 4.5, 15.294], [3.72, 0.536, 13.142], [8.153, 9.498, 14.979]]}, "run_times": ["melt and quench of 2 cells with the learned potential PET-MAD, 64 runs (164 atoms): 2,143 to 8,063 s each on 4 vCPUs (AMD EPYC, Intel Xeon).", "r²SCAN relaxation, 127 runs (164 atoms): 98 to 1,112 s each on 16 vCPUs (AMD EPYC, Intel Xeon).", "HSE06 single point, 3 runs (164 atoms): 463 to 929 s each on 16 vCPUs (AMD EPYC, Intel Xeon)."]}